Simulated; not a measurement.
{"formula": "BiSbO4", "space_group": "C2/c", "property": "the electronic and static permittivities, Born charges and optical vibrations at Γ", "method": {"name": "the dielectric response, starting from the crystal as relaxed in r²SCAN+rVV10", "program": "our DFT code", "run_in": "r²SCAN+rVV10", "as_run": ["Our DFT code calculated the response to a field by perturbation theory in r²SCAN, and the vibrations at Γ from displacements in r²SCAN+rVV10, for the relaxed crystal."], "by_quantity": ["birefringence: r²SCAN, of the electrons alone, at long wavelengths; in size", "electronic permittivity: r²SCAN", "refractive index: r²SCAN, of the electrons alone, at long wavelengths"], "in_general": "Perturbation theory gives the electronic permittivity and, except in most magnets, the Born charges. Where it can't take the ground state's functional, another stands in. Harmonic vibrations give the ions' part. Against measurements, r²SCAN's electronic permittivity was typically 5% off (HSE06's 2%), at worst 31% high or 66% low, and the top frequency 3%. Across 120 crystals, r²SCAN's static permittivity was typically 4% off below 20, and 21% above. Our DFT code gives the electrons' response and force constants. A repeat uses VASP. Our own scripts take slopes where runs give only forces or Berry phases, impose symmetry and sum rules, find the modes, and apply Gonze and Lee's formulas."}, "notes": ["Our DFT code calculated the response to a field by perturbation theory in r²SCAN, and the vibrations at Γ from displacements in r²SCAN+rVV10, for the relaxed crystal."], "values": {"electronic_permittivity": "5.0 (in r²SCAN)", "static_permittivity": 20.5, "refractive_index": "2.235 (in r²SCAN)", "birefringence": "0.103 (in r²SCAN)", "lowest_optical_vibration_at_Γ_in_cm⁻¹": 59, "highest_vibration_at_Γ_without_the_longitudinal_shift_in_cm⁻¹": 776, "highest_vibration_at_Γ_with_the_longitudinal_shift_in_cm⁻¹": 776}, "structure": {"cell": {"a": 12.012, "b": 4.904, "c": 5.456, "beta": 105.82}, "sites": [["Bi", "4e", 0, 0.242, 0.25], ["Sb", "4c", 0.25, 0.25, 0], ["O", "8f", 0.0958, 0.0935, 0.9621], ["O", "8f", 0.1874, 0.4498, 0.6721]], "relaxed_in": "r²SCAN+rVV10", "starting_structure": "a measured one from the Crystallography Open Database"}, "notes_on_the_results": {"notes": ["Electronic permittivity ε∞, with the ions held: 4.79 along b, and from 4.95 to 5.25 in the plane of a and c, with a mean of 5.00. Well below the gap and above the vibrations, the mean gives a refractive index of 2.235, and the birefringence is 0.103.", "Born charges in e, as means over directions: Bi +4.48 (principal values +4.15, +4.34 and +4.94), Sb +5.29 (principal values +4.61, +5.51 and +5.75), O1 −2.50 (principal values −3.36, −2.82 and −1.32), O2 −2.38 (principal values −3.13, −2.23 and −1.79).", "Static permittivity, with the ions free and the cell held: 14.9 along b, and from 20.8 to 25.7 in the plane of a and c, with a mean of 20.5. Of the 15.5 that the ions add to the mean, 3.77 comes from the vibration at 156 cm⁻¹ (kinetic energy 43% O, 37% Bi and 20% Sb), 2.86 from that at 78 cm⁻¹ (44% Bi, 39% Sb and 17% O) and 2.19 from that at 255 cm⁻¹ (81% O and 19% Sb). The polar vibrations' mean frequency, weighted by what each adds and taken over inverse squares, is 142 cm⁻¹.", "Optical vibrations at Γ, without the longitudinal shift, run from 59 to 776 cm⁻¹, and number 33. The lowest one's kinetic energy is 99% Bi, and the highest one's 100% O. With the field that a long polar wave brings, the polar vibrations reach 755 cm⁻¹ at most, so the highest frequency is still the 776 of one that isn't polar."]}, "run_times": {"this_calculation": ["Our DFT code, r²SCAN+rVV10 finite-difference Γ-point phonons with their ground state (12 atoms, 60 k-points): 55 s on 16 vCPUs (Intel Xeon).", "Our DFT code, r²SCAN DFPT permittivity and Born charges with their ground state (12 atoms, 60 k-points, 60-point k-mesh for the density and further k-points of its own for the field's response): 12 s on 16 vCPUs (AMD EPYC).", "Together these used 18 vCPU-minutes."]}}